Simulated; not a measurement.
{"formula": "Ti2Pd3", "space_group": "C2/m", "property": "plasma frequency and Fermi velocity", "method": {"name": "r²SCAN", "program": "The DFT code and BoltzTraP2 26.3.1", "known_error": "In our tests on 28 metals, its plasma frequencies missed the measured ones by 13% in the median and were mostly too high, most of all in the magnets Fe and FeSn, at 1.7 and 2.6 times the measured."}, "notes": ["BoltzTraP2 interpolated the bands from 1963 irreducible k-points. The sums over the Fermi surface are at 300 K, without spin–orbit coupling. The plasma frequency is Drude's, unscreened. All electrons are taken to have one mean free path λ, which isn't calculated. Correlations that make electrons heavier are left out.", "These are the figures of the magnetic order that is given, and can change much with that order."], "caution": "The crystal's structure or ground state is in some doubt; see the notes after the results.", "structure": {"cell": {"a": 8.787, "b": 3.88, "c": 6.121, "beta": 132.84}, "sites": [["Ti", "4i", 0.4263, 0, 0.2124], ["Pd", "2a", 0, 0, 0], ["Pd", "4i", 0.1988, 0, 0.6125]], "relaxed_in": "r²SCAN", "starting_structure": "a calculated one from the Alexandria database"}, "values": {"plasma_frequency_eV": 3.53, "rms_fermi_velocity_1e5_m_per_s": 3.14, "resistivity_times_mean_free_path_1e-16_ohm_m2": 14.1, "lowest_plasma_frequency_eV": 3.05, "highest_plasma_frequency_eV": 4.06, "resistivity_times_mean_free_path_along_best_axis_1e-16_ohm_m2": 10.8, "resistivity_times_mean_free_path_along_worst_axis_1e-16_ohm_m2": 19.2, "spin_polarisation_of_current_percent": -10}, "ground_state": {"method": "r²SCAN", "program": "dft", "energy_above_hull_meV_per_atom": 34, "magnetic_order": "ferromagnetic", "kind_of_order_is_decided_in_this_method": false}, "notes_on_the_results": {"notes": ["The plasma frequency is 4.06 eV at 5° from the normal to the ab plane, 3.39 along b and 3.05 at 5° from a, with a root mean square of 3.53.", "The resistivity times λ is 10.8 × 10⁻¹⁶ Ω m² at 2° from the normal to the ab plane, 14.8 along b and 19.2 at 2° from a, with a harmonic mean of 14.1.", "The mean plasma frequency is 2.36 eV for the majority spin and 2.62 eV for the minority spin, which add in squares. In these sums the two spins have 0.48 and 0.25 states per eV and atom, with root-mean-square velocities of 2.60 and 3.97 × 10⁵ m/s. With one relaxation time, the current's spin polarisation is 10%, in favour of the minority spin.", "The remaining notes are on the crystal's structure and ground state.", "The crystal lies 34 meV per atom above another structure of this formula, a measured one (COD 1522188) in space group Cmcm.", "The magnetic order is undecided, since the lowest states are too close to rank with confidence. DFT often gives a metal weak moments that the real one lacks, so this one's may not be real."]}, "run_times": {"this_property": ["r²SCAN single point with band energies, 7 runs (5 atoms, 1,296 k-points, spin-polarised): from 13 s to 25 s (both of those: bands at 654 k-points) on 16 vCPUs, summing to 2.3 min.", "BoltzTraP2, band interpolation and Boltzmann transport, 3 runs (5 atoms, 9 bands): from 5 s (280 irreducible k-points) to 22 s (1,963 irreducible k-points) on 4 vCPUs (AMD EPYC), summing to 36 s.", "Together these used 39 vCPU-minutes."]}}